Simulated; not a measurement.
{"formula": "AlCl3·6H2O", "space_group": "R-3c", "property": "electric field gradients and quadrupole couplings", "method": {"name": "r²SCAN+rVV10", "program": "dft", "known_error": "In our tests on 74 crystals, 83 quadrupole couplings of various elements lay typically 10% from the measured ones, and within 25% four times in five, though small ones can be far off."}, "notes": ["The gradients are for atoms at rest. Vzz is the tensor's principal value of largest size. A coupling is the size of eQVzz/h, for the isotope's tabulated quadrupole moment Q (Stone, IAEA, INDC(NDS)-0833, 2021). A site's number counts its element's sites in the structure's order.", "Our tests had no ²H. Where water or a CH₃, NH₃ or NH₄ group turns, a measured coupling is an average, and can be far smaller.", "The remaining notes are on the crystal's structure and ground state.", "In a crystal of molecules, the gap in r²SCAN+rVV10 was typically 35 to 45% narrower than by G₀W₀ in our tests."], "values": {"sites": {"Al": {"Vzz_1e21_V_per_m2": 0.102, "asymmetry": 0.0, "isotope": "27Al", "quadrupole_coupling_size_MHz": 0.361, "highest_NQR_line_MHz": 0.108}, "O": {"Vzz_1e21_V_per_m2": -14.7, "asymmetry": 0.51, "isotope": "17O", "quadrupole_coupling_size_MHz": 9.1, "highest_NQR_line_MHz": 2.61}, "H1": {"Vzz_1e21_V_per_m2": 3.19, "asymmetry": 0.16, "isotope": "2H", "quadrupole_coupling_size_MHz": 0.22, "highest_NQR_line_MHz": 0.174}, "H2": {"Vzz_1e21_V_per_m2": 3.13, "asymmetry": 0.16, "isotope": "2H", "quadrupole_coupling_size_MHz": 0.216, "highest_NQR_line_MHz": 0.171}, "Cl": {"Vzz_1e21_V_per_m2": -4.55, "asymmetry": 0.5, "Vzz_axis": "at 70° to the line to its nearest atom, an H", "isotope": "35Cl", "quadrupole_coupling_size_MHz": 9.0, "highest_NQR_line_MHz": 4.68}}}, "structure": {"cell": {"a": 11.926, "c": 11.228}, "sites": [["Al", "6b", 0, 0, 0], ["O", "36f", 0.034, 0.1417, 0.0974], ["H", "36f", 0.0052, 0.2027, 0.4089], ["H", "36f", 0.0733, 0.1854, 0.6483], ["Cl", "18e", 0.7273, 0, 0.25]], "relaxed_in": "r²SCAN+rVV10", "starting_structure": "a measured one from the Crystallography Open Database"}, "ground_state": {"method": "r²SCAN+rVV10", "program": "dft", "energy_above_hull_meV_per_atom": 0, "magnetic_order": "none"}, "notes_on_the_results": {"notes": ["By Löwdin's projections, Cl's p orbital along the axis of Vzz holds 1.93 electrons, and the two across it 1.83 each on average. These counts move charge from anions to cations, so they compare only between sites with like neighbours, and to about 0.03 electron. In our tests an imbalance of under 0.2 electron followed the gradient poorly."]}, "run_times": {"this_property": ["r²SCAN+rVV10 single point with electric field gradients (44 atoms, 100 k-points): 11 s on 16 vCPUs (AMD EPYC).", "r²SCAN+rVV10 single point (44 atoms, 100 k-points): 15 s on 16 vCPUs (AMD EPYC).", "Together these used 6.9 vCPU-minutes."]}}